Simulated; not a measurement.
{"formula": "LiInThTe3", "space_group": "Cmcm", "property": "electric field gradients and quadrupole couplings", "method": {"name": "r²SCAN+rVV10", "program": "dft", "known_error": "In our tests on 74 crystals, 83 quadrupole couplings of various elements lay typically 10% from the measured ones, and within 25% four times in five, though small ones can be far off."}, "notes": ["The gradients are for atoms at rest. Vzz is the tensor's principal value of largest size. A coupling is the size of eQVzz/h, for the isotope's tabulated quadrupole moment Q (Stone, IAEA, INDC(NDS)-0833, 2021). A site's number counts its element's sites in the structure's order.", "Spin–orbit coupling is left out, which can move the gradients at and beside In, Th and Te. In our tests it moved some heavy elements' by next to nothing, and Bi's in Bi₂Se₃ by over half.", "We haven't compared a gradient at Th with measurement, so the known error doesn't cover it.", "The remaining notes are on the crystal's structure and ground state.", "The gap in r²SCAN+rVV10 is typically 20 to 30% too narrow, by our tests."], "caution": "Some of these results are doubtful; see the notes after them.", "values": {"sites": {"Li": {"Vzz_1e21_V_per_m2": -0.044, "asymmetry": 0.11, "isotope": "7Li", "quadrupole_coupling_size_MHz": 0.042, "highest_NQR_line_MHz": 0.021}, "In": {"Vzz_1e21_V_per_m2": 3.2, "asymmetry": 0.43, "Vzz_axis": "along c", "isotope": "115In", "quadrupole_coupling_size_MHz": 59.7, "highest_NQR_line_MHz": 9.8}, "Th": {"Vzz_1e21_V_per_m2": -7.69, "asymmetry": 0.96, "isotope": "229Th", "quadrupole_coupling_size_MHz": 578, "highest_NQR_line_MHz": 154}, "Te1": {"Vzz_1e21_V_per_m2": -5.63, "asymmetry": 0.33}, "Te2": {"Vzz_1e21_V_per_m2": 5.37, "asymmetry": 0.04}}}, "structure": {"cell": {"a": 4.527, "b": 14.728, "c": 11.78}, "sites": [["Li", "4c", 0, 0.4646, 0.25], ["In", "4c", 0, 0.7458, 0.25], ["Th", "4a", 0, 0, 0], ["Te", "4c", 0, 0.0745, 0.25], ["Te", "8f", 0, 0.3605, 0.0576]], "relaxed_in": "r²SCAN+rVV10", "starting_structure": "a calculated one from the Open Quantum Materials Database"}, "ground_state": {"method": "r²SCAN+rVV10", "program": "dft", "energy_above_hull_meV_per_atom": 57, "magnetic_order": "none"}, "notes_on_the_results": {"notes": ["By Löwdin's projections, In's p orbital along the axis of Vzz holds 0.32 electrons, and the two across it 0.36 each on average. These counts move charge from anions to cations, so they compare only between sites with like neighbours, and to about 0.03 electron. In our tests an imbalance of under 0.2 electron followed the gradient poorly.", "Where the asymmetry is near 1, Vzz's sign and axis say little."]}, "run_times": {"this_property": ["r²SCAN+rVV10 single point with electric field gradients (12 atoms, 120 k-points): 42 s on 4 vCPUs (Intel Xeon).", "r²SCAN+rVV10 single point (12 atoms, 120 k-points): 58 s on 4 vCPUs (Intel Xeon).", "Together these used 6.7 vCPU-minutes."]}}